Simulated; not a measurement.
{"formula": "KBaVS4", "space_group": "P2_1/m", "property": "electric field gradients and quadrupole couplings", "method": {"name": "r²SCAN+rVV10", "program": "dft", "known_error": "In our tests on 74 crystals, 83 quadrupole couplings of various elements lay typically 10% from the measured ones, and within 25% four times in five, though small ones can be far off."}, "notes": ["The gradients are for atoms at rest. Vzz is the tensor's principal value of largest size. A coupling is the size of eQVzz/h, for the isotope's tabulated quadrupole moment Q (Stone, IAEA, INDC(NDS)-0833, 2021). A site's number counts its element's sites in the structure's order.", "The remaining notes are on the crystal's structure and ground state.", "The gap in r²SCAN+rVV10 is typically 20 to 30% too narrow, by our tests."], "structure": {"cell": {"a": 6.746, "b": 6.68, "c": 8.927, "beta": 108.29}, "sites": [["K", "2e", 0.1874, 0.25, 0.4183], ["Ba", "2e", 0.2777, 0.25, 0.9626], ["V", "2e", 0.6862, 0.25, 0.7828], ["S", "2e", 0.8447, 0.25, 0.036], ["S", "2e", 0.9011, 0.25, 0.6508], ["S", "4f", 0.5147, 0.0037, 0.2723]], "relaxed_in": "r²SCAN+rVV10", "starting_structure": "a calculated one from the Alexandria database"}, "values": {"sites": {"K": {"Vzz_1e21_V_per_m2": 0.56, "asymmetry": 0.68, "isotope": "39K", "quadrupole_coupling_size_MHz": 0.823, "highest_NQR_line_MHz": 0.442}, "Ba": {"Vzz_1e21_V_per_m2": -6.34, "asymmetry": 0.67, "isotope": "137Ba", "quadrupole_coupling_size_MHz": 36.2, "highest_NQR_line_MHz": 19.4}, "V": {"Vzz_1e21_V_per_m2": -1.71, "asymmetry": 0.2, "Vzz_axis": "at 59° to its shortest bond (to S)", "isotope": "51V", "quadrupole_coupling_size_MHz": 2.15, "highest_NQR_line_MHz": 0.46}, "S1": {"Vzz_1e21_V_per_m2": 1.36, "asymmetry": 0.02, "isotope": "33S", "quadrupole_coupling_size_MHz": 2.29, "highest_NQR_line_MHz": 1.14}, "S2": {"Vzz_1e21_V_per_m2": 1.08, "asymmetry": 0.52, "isotope": "33S", "quadrupole_coupling_size_MHz": 1.82, "highest_NQR_line_MHz": 0.949}, "S3": {"Vzz_1e21_V_per_m2": 0.69, "asymmetry": 0.19, "isotope": "33S", "quadrupole_coupling_size_MHz": 1.15, "highest_NQR_line_MHz": 0.581}}}, "ground_state": {"method": "r²SCAN+rVV10", "program": "dft", "energy_above_hull_meV_per_atom": 0, "magnetic_order": "none"}, "notes_on_the_results": {"notes": ["By Löwdin's projections, V's d orbitals hold 3.72 electrons, and dxy + dx²−y² − (dxz + dyz)/2 − dz² is −0.06, with z along the axis of Vzz. These counts move charge from anions to cations, so they compare only between sites with like neighbours, and to about 0.03 electron. A positive imbalance makes Vzz more positive, but uneven p orbitals, which aren't counted, often outweigh it."]}, "run_times": {"this_property": ["r²SCAN+rVV10 single point with electric field gradients (14 atoms, 96 k-points): 10 s on 16 vCPUs (Intel Xeon).", "r²SCAN+rVV10 single point (14 atoms, 96 k-points): 25 s on 16 vCPUs (Intel Xeon).", "Together these used 9.3 vCPU-minutes."]}}